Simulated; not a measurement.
{"formula": "GdAg2", "space_group": "I4/mmm", "property": "relaxed structure and ground state", "method": {"name": "r²SCANh", "program": "dft", "in_general": "The crystal is relaxed with density functional theory in a plane-wave PAW code, using r²SCANh, a hybrid of r²SCAN with a tenth of exact exchange, with spin. DFT starts from a learned potential's guess (PET-MAD or PET-OMat) where that lies near the starting structure, and from the starting structure too where the guess goes far. A few collinear magnetic orders are tried wherever a moment survives, and the relaxation keeps the starting symmetry unless such an order lowers it. All this is at 0 K, for perfectly ordered crystals, without zero-point energy, spin–orbit coupling, a Hubbard U or long-range dispersion forces. Here r²SCAN relaxes each crystal first and searches its magnetic orders. r²SCANh then relaxes it again on a coarser k-mesh, and its energy is corrected to the usual mesh by the change that r²SCAN shows between the two. That leaves an error of about 2 meV per atom in an insulator, and up to 20 in a metal. Where both functionals give a crystal no moments and a gap of over 0.15 eV, and r²SCAN shows that the coarser mesh displaces its structure, that is corrected in the same way."}, "notes": ["r²SCANh began from r²SCAN's result, and ran on a coarser k-mesh. Its energy is corrected to the usual mesh by the change that r²SCAN shows between the two, which in a metal leaves it uncertain by 5 to 20 meV per atom."], "structure": {"cell": {"a": 3.758, "c": 9.267}, "sites": [["Gd", "2a", 0, 0, 0], ["Ag", "4e", 0, 0, 0.3276]], "relaxed_in": "r²SCANh", "starting_structure": "a measured one from the Crystallography Open Database", "before_relaxation": {"space_group": "I4/mmm", "cell": {"a": 3.743, "c": 9.352}, "sites": [["Gd", "2a", 0, 0, 0], ["Ag", "4e", 0, 0, 0.327]]}}, "values": {"volume_Å3_per_atom": 21.81, "density_g_per_cm3": 9.46, "formation_energy_eV_per_atom": -0.244, "band_gap_eV": 0.0, "magnetic_order": "antiferromagnetic", "net_spin_moment_μB_per_formula_unit": 0.0, "largest_atomic_spin_moment_μB": 7.16}, "measured": ["Measured at an unlisted temperature: a = 3.743 Å and c = 9.352 Å (Gignoux et al., Journal of Magnetism and Magnetic Materials, 1991; COD 1509804). The relaxed volume is 0.1% smaller. In the measured cell, the relaxed fractional coordinates put every atom within 0.01 Å of its measured place."], "notes_on_the_results": {"notes": ["Relaxed GdAg₂: space group I4/mmm, 3 atoms in the primitive cell, 21.81 Å³ per atom, 9.46 g/cm³", "Neighbours: Gd has 10 Ag (2 at 3.04 and 8 at 3.10 Å) and 4 Gd at 3.76 Å. Ag has 5 Ag (4 at 3.02 and 1 at 3.20 Å) and 5 Gd (1 at 3.04 and 4 at 3.10 Å).", "Formation energy: −0.244 eV per atom, from ferromagnetic hcp Gd (space group P6_3/mmc) and fcc Ag (space group Fm-3m).", "Magnetism: antiferromagnetic, with no net moment. Spins are opposed in all of the Gd–Gd pairs at 3.76 Å and in none at 5.32 Å. The spins form alternating (110) layers, 2.7 Å apart. The moments within atomic spheres, whose radii are about 0.4 of each atom's shortest bond and so grow with it, are Gd ±7.16 μB. r²SCAN searched the magnetic orders from four collinear starts, and its best with opposed spins was then relaxed in r²SCANh, as were parallel spins. In r²SCANh it lies 23 meV per Gd below them, give or take 60 on these k-meshes, which is too little to rank them. In r²SCAN itself, the best order with opposed spins lies 14.4 meV per Gd below parallel spins.", "r²SCAN had relaxed the crystal to 21.76 Å³ per atom.", "Band gap (r²SCANh): none, so it is a metal."]}, "run_times": {"this_calculation": ["r²SCAN single point, 10 runs (spin-polarised): from 4 s (3 atoms, 147 k-points) to 36 s (3 atoms, 3,888 k-points) on 4 vCPUs, summing to 1.9 min.", "r²SCAN single point (6 atoms, 1,944 k-points, spin-polarised): 9 s on 16 vCPUs (AMD EPYC).", "r²SCAN relaxation (3 atoms, 576 k-points, spin-polarised, 5 steps): 7 s on 4 vCPUs (AMD EPYC).", "r²SCAN relaxation, 2 runs (spin-polarised, 4 steps): 16 s (6 atoms, 1,944 k-points) and 20 s (3 atoms, 3,888 k-points) on 16 vCPUs.", "r²SCANh single point, 4 runs (spin-polarised): from 59 s (6 atoms, 90 k-points) to 2.1 h (3 atoms, 512 k-points) on 16 vCPUs, summing to 3.6 h.", "PBEsol+U single point, 4 runs (spin-polarised): from 3 s (6 atoms, 3×3×3 k-mesh) to 4 s (3 atoms, 32 k-points) on 4 vCPUs (AMD EPYC), summing to 14 s.", "PBEsol+U search for the lowest filling of the orbitals, 2 runs (spin-polarised, light settings): 1 s (3 atoms, 32 k-points) and 4 s (6 atoms, 3×3×3 k-mesh) on 4 vCPUs (AMD EPYC).", "r²SCANh relaxation, 2 runs (spin-polarised, 4 steps): 2.8 min (6 atoms, 90 k-points) and 2.9 h (3 atoms, 512 k-points) on 16 vCPUs (AMD EPYC).", "Together these used 105 vCPU-hours."]}}